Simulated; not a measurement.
{"series": "W on Nb's site in different crystals", "what_changes": "the host, in order of its band gap", "about": "These values are gathered from the members' own records, and the series may have further members that aren't given here. A pair of members is compared in the methods that have both. The methods disagree on it if two put it in opposite orders, each by more than any stated margin, and it's otherwise too close to tell if one is within that margin. Signs are counted likewise. A percentage is null where the mean size is within the margin. Agreement between methods doesn't show that they're right.", "quantities": [{"quantity": "the donor level, at which it stops being positive, in eV below the conduction-band bottom", "methods_and_checks": ["Each member is one guest atom in a supercell at one k-point, corrected for the cell's size, and usually by a larger cell in r²SCAN, which in narrow gaps has four. With VASP its structures were searched for in PBEsol and relaxed in r²SCAN, with rVV10 where that is named. The hybrids HSE06 and DD-RSH-CAM, in our DFT code, start mainly from those and from each other's, and r²SCAN's levels are set against HSE06's band edges, so the three aren't independent. Spin–orbit coupling is left out. Where an element has several sites, members may be on different ones. A value that isn't settled is left out, and the members' own records have further doubts. On 104 measured levels r²SCAN was 14% of the gap off on average, which passed our mark. It missed on 3d metals on a site and in Ge. On 105 measured levels HSE06 was 13% of the gap off on average, which passed our mark. It missed on 3d metals on a site, on interstitials and in Ge. On 98 measured levels DD-RSH-CAM was 16% of the gap off on average, which passed our mark. It missed on 3d metals on a site, on interstitials, in Ge, on single acceptors, on interstitial hydrogen and on 3d metals. The tests of the method as it's run here weren't blind: the calculation, and our rules for which values count, were refined after results on those cases had been seen, though nothing was fitted to them. In earlier blind tests against measurement, all three passed our mark on hydrogen and missed it on single donors, and r²SCAN passed it on 3d metals and missed it on single acceptors. A level in the gap is never negative, so the tally of signs says nothing here."], "members": [{"member": "Nb2O5 (C2/c)", "note": "It isn't settled in r²SCAN.", "HSE06": 0.48, "DD-RSH-CAM": 0.79}, {"member": "LiNbO3 (R3c)", "r²SCAN": 0.8, "HSE06": 0.79, "DD-RSH-CAM": 1.28}], "agreement": {"margin": 0.05, "all methods": {"on_each_member's_sign": {"agree": 2, "disagree": 0}, "on_each_pair's_order": {"agree": 1, "disagree": 0}}, "DD-RSH-CAM against HSE06": {"on_each_member's_sign": {"agree": 2, "disagree": 0}, "on_each_pair's_order": {"agree": 1, "disagree": 0}, "mean_difference": 0.4, "mean_absolute_difference_as_percent_of_the_mean_size": 63.0, "mean_absolute_difference_in_changes_between_members_as_percent_of_their_mean_size": 58.1}}}, {"quantity": "the acceptor level, at which it turns negative, in eV above the valence-band top", "methods_and_checks": ["Each member is one guest atom in a supercell at one k-point, corrected for the cell's size, and usually by a larger cell in r²SCAN, which in narrow gaps has four. With VASP its structures were searched for in PBEsol and relaxed in r²SCAN, with rVV10 where that is named. The hybrids HSE06 and DD-RSH-CAM, in our DFT code, start mainly from those and from each other's, and r²SCAN's levels are set against HSE06's band edges, so the three aren't independent. Spin–orbit coupling is left out. Where an element has several sites, members may be on different ones. A value that isn't settled is left out, and the members' own records have further doubts. On 104 measured levels r²SCAN was 14% of the gap off on average, which passed our mark. It missed on 3d metals on a site and in Ge. On 105 measured levels HSE06 was 13% of the gap off on average, which passed our mark. It missed on 3d metals on a site, on interstitials and in Ge. On 98 measured levels DD-RSH-CAM was 16% of the gap off on average, which passed our mark. It missed on 3d metals on a site, on interstitials, in Ge, on single acceptors, on interstitial hydrogen and on 3d metals. The tests of the method as it's run here weren't blind: the calculation, and our rules for which values count, were refined after results on those cases had been seen, though nothing was fitted to them. In earlier blind tests against measurement, all three passed our mark on hydrogen and missed it on single donors, and r²SCAN passed it on 3d metals and missed it on single acceptors. A level in the gap is never negative, so the tally of signs says nothing here."], "members": [{"member": "Nb2O5 (C2/c)", "note": "None is counted, though there may be one, in r²SCAN.", "HSE06": 4.06, "DD-RSH-CAM": 4.51}, {"member": "LiNbO3 (R3c)", "note": "It isn't settled in r²SCAN.", "HSE06": 4.51, "DD-RSH-CAM": 5.11}], "agreement": {"margin": 0.05, "DD-RSH-CAM against HSE06": {"on_each_member's_sign": {"agree": 2, "disagree": 0}, "on_each_pair's_order": {"agree": 1, "disagree": 0}, "mean_difference": 0.525, "mean_absolute_difference_as_percent_of_the_mean_size": 12.3, "mean_absolute_difference_in_changes_between_members_as_percent_of_their_mean_size": 33.3}}}, {"quantity": "formation energy from the elements at 0 K, with the Fermi level in mid-gap, in eV", "methods_and_checks": ["The guest comes from its element at 0 K, and any atom that it replaces returns to its own, so no compound limits their chemical potentials. The Fermi level is in the middle of HSE06's gap, and each method has its own lowest charge there. The elements have r²SCAN's structures and magnetic orders in each method, but for weak moments and moves worth under 0.05 eV, and any change that r²SCAN found in a larger supercell is added in each. Unless it's noted otherwise, the r²SCAN and rev-vdW-DF2 values are VASP's, shifted by our DFT code's difference from it on single points in r²SCAN. The HSE06 value comes from the same code and supercells as its levels, with no dispersion forces. The rev-vdW-DF2 value comes from single points in VASP on r²SCAN's structures and spins, at each charge within 0.5 eV of the lowest in r²SCAN. HSE06's and rev-vdW-DF2's formation energies haven't been checked against measurements."], "members": [{"member": "Nb2O5 (C2/c)", "note": "HSE06's value rests on elemental Nb and W, and a hybrid is poorly suited to a metal with partly filled d bands. The shift of VASP's values is 0.32 eV upwards.", "r²SCAN": 1.04, "HSE06": 1.28, "rev-vdW-DF2": 1.0}, {"member": "LiNbO3 (R3c)", "note": "HSE06's value rests on elemental Nb and W, and a hybrid is poorly suited to a metal with partly filled d bands. The shift of VASP's values is 0.28 eV upwards.", "r²SCAN": 1.1, "HSE06": 1.35, "rev-vdW-DF2": 1.08}], "agreement": {"margin": 0.1, "all methods": {"on_each_member's_sign": {"agree": 2, "disagree": 0}, "on_each_pair's_order": {"agree": 0, "disagree": 0, "too_close_to_tell": 1}}, "HSE06 against r²SCAN": {"on_each_member's_sign": {"agree": 2, "disagree": 0}, "on_each_pair's_order": {"agree": 0, "disagree": 0, "too_close_to_tell": 1}, "mean_difference": 0.245, "mean_absolute_difference_as_percent_of_the_mean_size": 22.9, "mean_absolute_difference_in_changes_between_members_as_percent_of_their_mean_size": null}, "rev-vdW-DF2 against r²SCAN": {"on_each_member's_sign": {"agree": 2, "disagree": 0}, "on_each_pair's_order": {"agree": 0, "disagree": 0, "too_close_to_tell": 1}, "mean_difference": -0.03, "mean_absolute_difference_as_percent_of_the_mean_size": 2.8, "mean_absolute_difference_in_changes_between_members_as_percent_of_their_mean_size": null}}}]}